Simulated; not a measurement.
{"formula": "YCoNi", "space_group": "P-6m2", "property": "relaxed structure and formation energy", "method": {"name": "r²SCAN", "program": "dft", "known_error": "On magnetic metals in our tests, it missed measured formation enthalpies by 0.08 eV per atom and volumes by 2% on average. Its competing phases and elements may have used any of our builds. Put on one zero, their energies agreed within 0.13 meV per atom in nine of ten, but about one magnetic run in fifty ended in another state."}, "notes": ["A learned potential took the relaxation's first steps, and DFT finished it. No distortion of lower symmetry was looked for, except any that an order of spins or orbitals brings, so the crystal may be unstable against one.", "The hull is built from a list of measured and predicted phases of these elements, in the same method. Most of those were relaxed by a learned potential and then loosely by DFT, which in a few left the potential's cell as it was.", "In our tests the cohesive energies of 22 transition metals missed by 0.4 eV per atom on average, and a compound carries its elements' errors in proportion.", "The states at the Fermi level are averaged over about 0.1 eV.", "The formation energy is relative to hcp Y (ferromagnetic in r²SCAN, unlike the real metal; the moments lower that metal by about 40 meV per Y atom), ferromagnetic fcc Co (lower in r²SCAN than its usual form) and ferromagnetic fcc Ni.", "r²SCAN puts the magnetic metals Cr, Fe and Co too low in energy beside many of their compounds, so one that has been made can seem unstable, most of all where that element is among its competing phases. In our tests, the formation energies of CoSb, Co₂P, Zr₂Co, HfCo₂, FeGe, FeSi and Cr₃Si lay about 0.1 to 0.2 eV per atom above measured ones, but those of Pt's alloys with Cr or Fe (CrPt₃, FePt, FePt₃ and Fe₃Pt) lay about as far below.", "A non-collinear magnetic order, of which none was calculated, may be lower.", "r²SCAN can give a metal moments that are too large, or that the real one lacks, and can choose the wrong order."], "caution": "Some of these results are doubtful; see the notes after them.", "values": {"formation_energy_eV_per_atom": -0.145, "energy_above_hull_meV_per_atom": 121, "cohesive_energy_eV_per_atom": 4.64, "band_gap_eV": 0.0, "states_at_fermi_level_per_eV_per_atom": 0.24, "unenhanced_sommerfeld_coefficient_mJ_per_K2_per_mol_of_atoms": 0.56, "density_g_per_cm3": 6.65, "volume_Å3_per_atom": 17.18, "magnetic_order": "antiferromagnetic", "kind_of_order_is_decided_in_this_method": true, "net_moment_μB_per_formula_unit": 0.0, "dimensions_of_bonding": 3, "is_polar": false, "nearest_neighbours_Å": {"Co–Ni": 2.28, "Y–Co": 2.97}, "neighbours": {"Y": "6 Co at 2.97 Å and 6 Ni at 2.97 Å", "Co": "3 Ni at 2.28 Å and 6 Y at 2.97 Å", "Ni": "3 Co at 2.28 Å and 6 Y at 2.97 Å"}, "shortest_distances_of_other_pairs_Å": {"Y–Y": 3.81, "Co–Co": 3.81, "Ni–Ni": 3.81}, "lowest_mixture_of_other_formulas": [{"formula": "Y3Co8", "space_group": "Im-3m", "share_of_atoms": 0.458, "formation_energy_eV_per_atom": -0.14, "structure_is_by_analogy": true}, {"formula": "Y15Ni32", "space_group": "F-43m", "share_of_atoms": 0.346, "formation_energy_eV_per_atom": -0.371, "structure_is_from": "the Materials Project"}, {"formula": "YNi", "space_group": "Pnma", "share_of_atoms": 0.196, "formation_energy_eV_per_atom": -0.374, "structure_is_from": "the Materials Project"}], "energy_above_that_mixture_meV_per_atom": 121}, "structure": {"cell": {"a": 3.95, "c": 3.814}, "sites": [["Y", "1a", 0, 0, 0], ["Co", "1d", "1/3", "2/3", 0.5], ["Ni", "1f", "2/3", "1/3", 0.5]], "relaxed_in": "r²SCAN", "before_relaxation": {"source": "a calculated one from the Alexandria database", "space_group": "P-6m2", "cell": {"a": 3.924, "c": 3.866}, "sites": [["Y", "1a", 0, 0, 0], ["Co", "1d", "1/3", "2/3", 0.5], ["Ni", "1f", "2/3", "1/3", 0.5]]}}, "notes_on_the_results": {"notes": ["Another structure of this formula, one from the Materials Project in space group Imma, lies 61 meV per atom below the crystal. That structure has a formation energy of −0.206 eV per atom and 15.3 Å³ per atom, and is listed with 6 atoms in its primitive cell. On its own mesh of k-points, that structure's gap is zero in r²SCAN.", "In its magnetic order, a distortion strains the crystal by up to 0.4% and shifts atoms by up to 0.01 Å, which is averaged out in the structure that is given.", "It has no gap, as the valence and conduction bands overlap, by at least 0.47 eV."]}, "run_times": {"relaxation_and_ground_state": ["The learned potential PET-OMat, first guess at the structure, which DFT may not use (3 atoms): 6 s on 4 vCPUs (AMD EPYC).", "r²SCAN single point, 29 runs: from 6 s (3 atoms, 9×9×9 k-mesh, light settings) to 53 s (6 atoms, 500 k-points, spin-polarised, light settings) on 4 vCPUs (Intel Xeon), summing to 10 min.", "r²SCAN single point, 3 runs (spin-polarised): from 31 s (6 atoms, 1,215 k-points) to 42 s (12 atoms, 250 k-points, light settings) on 16 vCPUs (Intel Xeon), summing to 1.8 min.", "r²SCAN relaxation (3 atoms, 10×10×10 k-mesh, spin-polarised, 6 steps): 21 s on 4 vCPUs (Intel Xeon).", "r²SCAN relaxation, 5 runs (spin-polarised, 5 steps): from 10 s (3 atoms, 17×17×17 k-mesh) to 20 s (6 atoms, 336 k-points) on 16 vCPUs, summing to 80 s.", "r²SCAN single point with band energies, 4 runs (6 atoms, 810 k-points, spin-polarised): from 20 s (bands at 28 k-points) to 26 s (bands at 582 k-points) on 16 vCPUs, summing to 91 s.", "Together these used 1.9 vCPU-hours."]}}